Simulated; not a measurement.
{"formula": "Ni", "space_group": "Fm-3m", "property": "surface energy and work function", "of": {"face": "(1 1 1)", "termination": "Ni, with Ni at 2.01 Å beneath it as cut"}, "method": {"name": "r²SCAN on a slab", "program": "dft", "known_error": "In our r²SCAN tests on four faces of Fe and Ni, work functions were 0.25 to 1.0 eV too low, and Fe's mean surface energy matched measurement; other magnets' are untested."}, "notes": ["The slab was started in the crystal's magnetic order, and no other was tried at the face.", "The surface stress is rough: in our test on one face of a metal, it went from 0.8 to 1.9 N/m with the mesh and the thickness.", "The moments are sizes, for each element's outermost atoms, however deep those lie. Each is within a sphere whose radius is about 0.4 of its atom's shortest bond, so a change in that bond at the face changes the value by that alone.", "The cut breaks 57.3 Ni–Ni (2.46 Å) bonds per nm², for the two new faces together.", "The slab is bare and stoichiometric. A learned potential (PET-OMat) chose its cut and starting positions, from which r²SCAN relaxed it. A reconstruction may have been missed, and no other thickness was tried.", "The remaining notes are on the crystal's structure and ground state.", "r²SCAN can give a metal moments that are too large, or that the real one lacks, and can choose the wrong order."], "caution": "The crystal's structure or ground state is in some doubt; see the notes after the results.", "values": {"surface_energy_J_per_m2": 2.13, "work_function_eV": 4.88, "tensile_surface_stress_averaged_over_directions_N_per_m": 2.1, "outer_atoms_move_out_from_slab_middle_A": {"Ni": -0.02}, "moment_within_spheres_of_topmost_atoms_μB": {"Ni": 0.86}, "their_moment_within_spheres_in_the_crystal_μB": {"Ni": 0.81}}, "measured": ["The measured work function is 5.15 ± 0.1 eV, at room temperature, by photoelectric yield, on a polycrystalline film (Eastman, Physical Review B, 1970).", "The measured work function is 5.22 eV, of the clean (100) face, by photoelectric measurement, on a single crystal (Farnsworth and Madden, Journal of Applied Physics, 1961).", "The measured work function is 5.36 eV, on the (111) face, on a single crystal (quoted by Tran et al., arXiv:1902.07811, 2019).", "A measured value depends on the face, and on how clean and flat the surface was.", "Measured on Ni (Fm-3m): mean surface energy 1.73 J/m².", "Measured on Ni (Fm-3m): mean surface energy 1.9 J/m² (at high temperature, weighted wire creep).", "Measured: work function 5.2 eV ((111) face).", "Measured: work function 5.22 eV (fcc, single crystal, (111) face, thermionic emission).", "Measured: work function 5.36 eV (single crystal, (111) face, clean surface)."], "structure": {"cell": {"a": 3.478}, "sites": [["Ni", "4a", 0, 0, 0]], "relaxed_in": "r²SCAN", "starting_structure": "a measured one from the Crystallography Open Database", "slab": {"atoms": 8, "thickness_A": 16.1, "surface_cell": {"a": 2.46, "b": 2.46, "gamma": 120.0}}}, "ground_state": {"method": "r²SCAN", "program": "dft", "energy_above_hull_meV_per_atom": 0, "magnetic_order": "ferromagnetic"}, "notes_on_the_results": {"notes": ["The remaining notes are on the crystal's structure and ground state.", "Only estimates put some other structures of this formula higher, so one may still be lower. They rest partly on a stored DFT result in the DFT code's r²SCAN, and partly on a structure that a learned potential relaxed, and DFT didn't."]}, "run_times": {"this_property": ["The learned potential PET-OMat, screening and relaxations of candidate slabs, 3 runs (at most 96 atoms): from 16 s (1 face) to 25 s (7 faces) on 16 vCPUs, summing to 61 s.", "r²SCAN relaxation in a fixed cell, 4 runs (spin-polarised, cell with vacuum): from 35 s (8 atoms, 225 k-points, 3 steps) to 15 min (26 atoms, 90 k-points, 5 steps) on 16 vCPUs (Intel Xeon), summing to 19 min.", "r²SCAN single point, 5 runs (spin-polarised): from 75 s (1 atom, 18,392 k-points) to 3.2 min (9 atoms, 484 k-points, cell with vacuum) on 4 vCPUs (Intel Xeon), summing to 11 min.", "r²SCAN single point, 3 runs (spin-polarised): from 2.9 min (13 atoms, 352 k-points, cell with vacuum) to 7.4 min (26 atoms, 176 k-points, cell with vacuum) on 16 vCPUs, summing to 13 min.", "Together these used 9.6 vCPU-hours.", "These runs were for 4 cuts of its faces together."]}}